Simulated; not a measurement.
{"formula": "Ca6ZrS8", "space_group": "Fm-3m", "property": "orbital make-up of the electronic states", "method": {"name": "r²SCAN, with Löwdin's projections of the states", "program": "our DFT code", "known_error": "In our tests on 61 crystals, our DFT code and VASP agreed within 0.05 eV on a centre and 1 point on a share nine times in ten, but another choice of orbitals often changes a share by 10 to 60% of itself, and typically moves a centre by 0.1 eV, or by 0.3 for an early metal's d and 0.7 for a metal's p."}, "notes": ["Our DFT code projects the states on free atoms' orbitals, made orthogonal by Löwdin's method, and our own script averages over energy, so counts and shares are approximate.", "A shell's centre is the mean energy of the middle 80% of its filled states, over all its element's atoms, and its marks are the means around their 10% and 90% points. Its count includes its share of the bonds, so a formally empty shell has one too.", "Energies are from the valence-band top, and states are counted down to −17 eV. A shell may have gaps between its marks, so its centre is a mean and needn't be a level. Weight in a distant band can pull a mark far out, and the centre too.", "The shares of the highest filled and the lowest empty state are means over any states that are degenerate with them. Those within 0.3 eV can differ, since a flatter band nearby can outweigh that state.", "The rest of the states lies in shells that aren't named, such as most elements' outer s, or in no orbital, as between the atoms. Most metals' empty p shells aren't projected on, so their neighbours' counts and shares take in part of that weight.", "The empty d shell of Ca is projected on for the shares, and not for the counts.", "The d shell of Ca is wide enough to take in part of the neighbours' states, so its weight in the filled states can be too high.", "The remaining notes are on the crystal's structure and ground state.", "The gap in r²SCAN is typically 20 to 30% too narrow, by our tests."], "structure": {"cell": {"a": 11.311}, "sites": [["Ca", "24d", 0, 0.25, 0.25], ["Zr", "4a", 0, 0, 0], ["S", "8c", 0.25, 0.25, 0.25], ["S", "24e", 0.2299, 0, 0]], "relaxed_in": "r²SCAN", "starting_structure": "a calculated one, made by putting other elements into a structure from the Materials Project or the Crystallography Open Database and relaxing it with the learned potential PET-OMat"}, "values": {"filled_shells": {"Zr 4d": {"electrons_per_atom": 2.5, "centre_eV": null, "lower_mark_eV": null, "upper_mark_eV": -1.6}, "S 3p": {"electrons_per_atom": 5.3, "centre_eV": -1.54, "lower_mark_eV": -2.7, "upper_mark_eV": -0.6}}, "shares_within_0.3_eV_of_the_valence_band_top_percent": {"S 3p": 94, "Ca 3d": 4, "the rest": 2}, "shares_within_0.3_eV_of_the_conduction_band_bottom_percent": {"Zr 4d": 56, "Ca 3d": 26, "S 3p": 10, "the rest": 8}, "shares_of_the_highest_filled_state_percent": {"S 3p": 99, "the rest": 1}, "shares_of_the_lowest_empty_state_percent": {"Zr 4d": 47, "Ca 3d": 38, "S 3p": 7, "the rest": 7}}, "ground_state": {"method": "r²SCAN", "program": "our DFT code", "energy_above_hull_meV_per_atom": 0, "magnetic_order": "none"}, "notes_on_the_results": {"notes": ["Part of Zr 4d lies far down, among the s bands, which pull its lower mark down to −9.3 eV, and can pull its centre too, which comes out at −2.74 eV, so neither is given as a value."]}, "run_times": {"this_property": ["Our DFT code, r²SCAN single point with density of states, 2 runs (15 atoms, 4×4×4 k-mesh, 9×9×9 k-mesh for the density of states): 10 s each on 16 vCPUs (AMD EPYC).", "Of these, the runs added for the analysis of the shells (methods run: r²SCAN) used 2.7 vCPU-minutes.", "Of these, the runs added for the analysis of the band edges (methods run: r²SCAN) used 2.7 vCPU-minutes.", "A calculation may also rest on runs that weren't added for it."]}}